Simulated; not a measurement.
{"formula": "Mn8Ge", "space_group": "Fmmm", "property": "electric field gradients and quadrupole couplings", "method": {"name": "r²SCAN", "program": "dft", "known_error": "In our tests on 74 crystals, none a known magnet or with a U, 83 quadrupole couplings lay typically 10% from the measured ones, but small ones can be far off, and in four salts with nearly degenerate d orbitals Fe's Mössbauer splittings were mostly 1.6 to 3 times too large."}, "notes": ["The gradients are for atoms at rest. Vzz is the tensor's principal value of largest size. A coupling is the size of eQVzz/h, for the isotope's tabulated quadrupole moment Q (Stone, IAEA, INDC(NDS)-0833, 2021). A site's number counts its element's sites in the structure's order.", "The gradients are those of the magnetic state, whose order, uneven filling of the orbitals or slight distortion can give a site a gradient or an asymmetry that the structure's symmetry forbids. Where it makes a site's atoms differ, the largest is given. An NQR line leaves out the hyperfine field of that order, which would split it.", "The remaining notes are on the crystal's structure and ground state.", "r²SCAN can give a metal moments that are too large, or that the real one lacks, and can choose the wrong order.", "r²SCAN's large moments on Mn made several metals' volumes over 5% too large in our tests."], "caution": "Some of these results are doubtful; see the notes after them.", "values": {"sites": {"Mn1": {"Vzz_1e21_V_per_m2": -1.78, "asymmetry": 0.25, "Vzz_axis": "along c", "isotope": "55Mn", "quadrupole_coupling_size_MHz": 14.2, "highest_NQR_line_MHz": 4.21}, "Mn2": {"Vzz_1e21_V_per_m2": -1.25, "asymmetry": 0.07, "Vzz_axis": "along b", "isotope": "55Mn", "quadrupole_coupling_size_MHz": 9.98, "highest_NQR_line_MHz": 2.99}, "Mn3": {"Vzz_1e21_V_per_m2": 1.49, "asymmetry": 0.18, "Vzz_axis": "along its bonds to Ge and Mn", "isotope": "55Mn", "quadrupole_coupling_size_MHz": 11.9, "highest_NQR_line_MHz": 3.54}, "Ge": {"Vzz_1e21_V_per_m2": -1.97, "asymmetry": 0.9, "isotope": "73Ge", "quadrupole_coupling_size_MHz": 9.32, "highest_NQR_line_MHz": 1.45}}}, "structure": {"cell": {"a": 4.208, "b": 9.92, "c": 12.738}, "sites": [["Mn", "8h", 0, 0.3344, 0], ["Mn", "8i", 0, 0, 0.3316], ["Mn", "16m", 0, 0.1683, 0.1682], ["Ge", "4a", 0, 0, 0]], "relaxed_in": "r²SCAN", "starting_structure": "a calculated one from the Alexandria database"}, "ground_state": {"method": "r²SCAN", "program": "dft", "energy_above_hull_meV_per_atom": 28, "magnetic_order": "antiferromagnetic", "kind_of_order_is_decided_in_this_method": false}, "notes_on_the_results": {"notes": ["By Löwdin's projections, Mn1's d orbitals hold 5.61 electrons, and dxy + dx²−y² − (dxz + dyz)/2 − dz² is 0.00, with z along the axis of Vzz; Mn2's d orbitals hold 5.58 electrons, and dxy + dx²−y² − (dxz + dyz)/2 − dz² is −0.01, with z along the axis of Vzz; Mn3's d orbitals hold 5.59 electrons, and dxy + dx²−y² − (dxz + dyz)/2 − dz² is 0.00, with z along the axis of Vzz. These counts move charge from anions to cations, so they compare only between sites with like neighbours, and to about 0.03 electron. A positive imbalance makes Vzz more positive, but uneven p orbitals, which aren't counted, often outweigh it.", "At Ge, a coarser mesh of k-points may change the gradient by up to a quarter, or by 0.04 × 10²¹ V/m² where it is small.", "Where the asymmetry is near 1, Vzz's sign and axis say little.", "The remaining notes are on the crystal's structure and ground state.", "The magnetic order is undecided, since the lowest states are too close to rank with confidence."]}, "run_times": {"this_property": ["r²SCAN single point with electric field gradients, 2 runs (18 atoms, spin-polarised): 42 s (324 k-points) and 1.9 min (750 k-points) on 16 vCPUs (AMD EPYC).", "r²SCAN single point (18 atoms, 324 k-points, spin-polarised): 93 s on 16 vCPUs (AMD EPYC).", "Together these used 66 vCPU-minutes."]}}